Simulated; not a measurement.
{"formula": "K6Na3GaSb4", "space_group": "P6_3/mmc", "property": "point defect", "of": {"defect": "C on Sb's site", "site": ["Sb", "6h", 0.482, 0.964, 0.25]}, "method": {"name": "HSE06 supercell at one k-point, with the atoms held where r²SCAN+rVV10 left them after a search in PBEsol, and corrected for its size", "program": "VASP 6.6.1, with our DFT code for the band gap and the permittivities, our DFT code for the step to the valence-band top, and pydefect 0.10.1 for the correction", "known_error": "Only two deep acceptors' levels were checked, which were 0.06 and 0.13 eV deeper than measured; it binds localised holes less deeply than our study in r²SCAN, by up to 2 eV in the widest gaps. Any check of this hybrid's levels against measurement, here or in the notes, used r²SCAN's step from the supercell's highest filled level to the valence-band top. None was repeated with the hybrid's own step, which is used here. That step is calculated in our DFT code, and is taken to be the same in VASP."}, "notes": ["Charges from +3 to −1 were calculated, in a supercell of 56 atoms whose images lie 10.1 Å apart. There, at one mean-value k-point, away from Γ, VASP relaxed 18 defect structures with PBEsol, and then, with r²SCAN+rVV10, the best at each charge that the defect held. A relaxation stops, often at its first step in the second functional, once it is predicted to gain under 4 meV more in the first or 8 meV in the second, and that gain is counted. One that runs out of steps may have up to 50 meV left. The size correction (after Kumagai and Oba) uses a static permittivity of 9.8 to 12.2 by axis. Of two sites it is on the one that is lowest at a charge of −1, by 1.86 eV in PBEsol. Its other charges were started only there, and on another site its levels may differ.", "The remaining notes are on the crystal's structure and ground state.", "Without spin–orbit coupling, a narrow gap in r²SCAN+rVV10 of a compound of Sb, Te, Hg or Tl can be too wide as well as too narrow."], "caution": "Some of these results are doubtful; see the notes after them.", "structure": {"cell": {"a": 10.103, "c": 10.422}, "sites": [["K", "12k", 0.208, 0.416, 0.5384], ["Na", "6h", 0.1153, 0.2306, 0.25], ["Ga", "2c", "1/3", "2/3", 0.25], ["Sb", "2a", 0, 0, 0], ["Sb", "6h", 0.482, 0.964, 0.25]], "relaxed_in": "r²SCAN+rVV10", "starting_structure": "a calculated one from the Materials Project"}, "values": {"host_band_gap_eV": 1.38, "stable_charges": [2, 1, 0, -1], "transition_levels": [{"charges": "+2/+1", "above_valence_band_eV": 0.36, "below_conduction_band_eV": 1.02}, {"charges": "+1/0", "above_valence_band_eV": 0.57, "below_conduction_band_eV": 0.81}, {"charges": "0/-1", "above_valence_band_eV": 1.13, "below_conduction_band_eV": 0.24}]}, "ground_state": {"method": "r²SCAN+rVV10", "program": "our DFT code", "energy_above_hull_meV_per_atom": 0, "magnetic_order": "none"}, "notes_on_the_results": {"notes": ["VASP then ran HSE06 on five of the defect's structures and on the perfect cell, with the atoms held. Those are the states that were stable in r²SCAN or might become so, and the hybrid hasn't tested any other charge. The valence-band top is the perfect cell's highest level, moved by HSE06's own step from its k-point to the true top, and the gap of 1.4 eV is HSE06's by our DFT code. These values leave out spin–orbit coupling, which narrows the ground state's gap by 0.07 eV. The step from the perfect cell's highest filled level to the valence-band top is 0.22 eV, by two HSE06 runs in our DFT code on r²SCAN+rVV10's structures: the perfect supercell at its one k-point, and the crystal's own cell on a k-mesh. Having only one k-point shifts that level, usually downwards through the exact exchange, and counting the step from it cancels that error.", "As the Fermi level rises through the gap, the defect's charge goes from +2 to +1, then 0, then −1. (+2/+1) lies 0.36 eV above the valence-band top and 1.02 eV below the conduction-band bottom. (+1/0) lies 0.57 eV above the valence-band top and 0.81 eV below the conduction-band bottom. (0/−1) lies 1.13 eV above the valence-band top and 0.24 eV below the conduction-band bottom.", "Counting from the valence-band top, the study from r²SCAN+rVV10's energies, in the same gap, has (+2/+1) at 0.29 eV; (+1/0) unsettled at 0.39 eV; (0/−1) at 1.12 eV. That study's energy at a charge of 0 isn't plain r²SCAN's, whose self-interaction tends to spread a carrier. The trapped hole's energy is taken from its orbital, as calculated in the same structure without that carrier.", "At a charge of −1, it has 1 Ga at 1.91 Å, 1 Na at 2.60 Å and 3 K at 3.00 to 3.77 Å, where Sb had 1 Ga at 2.60 Å, 2 Na at 3.38 Å and 4 K at 3.61 Å (of which 1 K is now 3.94 Å away and 1 Na is now 4.07 Å away), and lies 0.6 Å off the site. At a charge of 0, with one unpaired electron and 73% of the atoms' spin on one C, it has 1 Ga at 1.92 Å, 1 Na at 2.62 Å and 2 K at 3.08 to 3.16 Å, where Sb had 1 Ga at 2.60 Å, 2 Na at 3.38 Å and 4 K at 3.61 Å (of which 2 K are now 4.00 to 4.19 Å away and 1 Na is now 4.23 Å away), and lies 0.7 Å off the site. At a charge of +1, it has 1 Ga at 1.86 Å and 1 Na at 2.40 Å, where Sb had 1 Ga at 2.60 Å, 2 Na at 3.38 Å and 4 K at 3.61 Å (of which 4 K are now 4.75 to 5.46 Å away and 1 Na is now 5.09 Å away), and lies 2.4 Å off the site. At a charge of +2, with one unpaired electron and 71% of the atoms' spin on one C and one Sb, it has 1 Ga at 1.90 Å, 1 Sb at 2.18 Å and 1 Na at 2.39 Å, where Sb had 1 Ga at 2.60 Å, 2 Na at 3.38 Å and 4 K at 3.61 Å (of which 4 K are now 4.98 to 5.30 Å away and 1 Na is now 5.09 Å away), and lies 2.7 Å off the site.", "With self-interaction taken out, the study in r²SCAN traps a hole 1.12 eV from the valence-band top, at a charge of 0. Methods can differ by half an eV or more on such a carrier, even on one structure.", "At a charge of +1 and +2 it has moved so far that it is really an interstitial beside a vacancy. Only the nearest neighbours are listed, so longer bonds may be left out.", "In r²SCAN another spin lay about as low at a charge of +1. The hybrid wasn't run with that spin, so such a charge may be more stable than it seems here.", "The charge +1 is stable by only 0.10 eV, which is within this method's error, so it may not be stable at all."]}, "run_times": {"this_property": ["Our DFT code, r²SCAN single point (28 atoms, 3×3×3 k-mesh): 24 s on 4 vCPUs (AMD EPYC).", "Our DFT code, r²SCAN single point (28 atoms, 4×4×4 k-mesh): 7 s on 16 vCPUs (AMD EPYC).", "Our DFT code, r²SCAN single point with band energies, 3 runs (28 atoms, 3×3×3 k-mesh): from 12 s (bands at 6 k-points) to 18 s (bands at 18 k-points) on 16 vCPUs (AMD EPYC), summing to 45 s.", "Our DFT code, r²SCAN single point with band energies (28 atoms, 3×3×3 k-mesh, bands at 4 k-points): 36 s on 4 vCPUs (AMD EPYC).", "Our DFT code, HSE06 single point with band energies (28 atoms, 2×2×2 k-mesh, bands at 1 k-point): 2.2 min on 32 vCPUs (AMD EPYC).", "Our DFT code, r²SCAN DFPT Γ-point phonons, permittivity and Born charges with their ground state (28 atoms, 3×3×3 k-mesh, 4×4×4 k-mesh for the density and further k-points of its own for the field's response): 5.2 min on 16 vCPUs (AMD EPYC).", "pydefect, finite-size charge corrections, 29 runs: 2 to 3 s each on 4 vCPUs (AMD EPYC), summing to 73 s.", "Our DFT code, HSE06 single point of the perfect supercell for the step to the valence-band top (56 atoms, 1 k-point): 35 s on 16 vCPUs (Intel Xeon).", "Our DFT code, HSE06 single point with band edges for the step to the valence-band top (28 atoms, 27 k-points): 21 s on 16 vCPUs (Intel Xeon).", "Its runs, timed or not, include those on the perfect crystal, and the semilocal search for the defect's structures."]}}